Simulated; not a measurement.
{"formula": "Mg2Co3Ni", "space_group": "R-3m", "property": "plasma frequency and Fermi velocity", "method": {"name": "r²SCAN", "program": "The DFT code and BoltzTraP2 26.3.1", "known_error": "In our tests on 28 metals, its plasma frequencies missed the measured ones by 13% in the median and were mostly too high, most of all in the magnets Fe and FeSn, at 1.7 and 2.6 times the measured."}, "notes": ["BoltzTraP2 interpolated the bands from 670 irreducible k-points. The sums over the Fermi surface are at 300 K, without spin–orbit coupling. The plasma frequency is Drude's, unscreened. All electrons are taken to have one mean free path λ, which isn't calculated. Correlations that make electrons heavier are left out.", "These are the figures of the magnetic order that is given, and can change much with that order.", "The remaining notes are on the crystal's structure and ground state.", "r²SCAN puts the magnetic metals Cr, Fe and Co too low in energy beside many of their compounds, so one that has been made can seem unstable, most of all where that element is among its competing phases.", "r²SCAN can give a metal moments that are too large, or that the real one lacks, and can choose the wrong order."], "values": {"plasma_frequency_eV": 5.95, "rms_fermi_velocity_1e5_m_per_s": 5.0, "resistivity_times_mean_free_path_1e-16_ohm_m2": 8.76, "lowest_plasma_frequency_eV": 5.52, "highest_plasma_frequency_eV": 6.15, "resistivity_times_mean_free_path_along_best_axis_1e-16_ohm_m2": 8.17, "resistivity_times_mean_free_path_along_worst_axis_1e-16_ohm_m2": 10.2, "spin_polarisation_of_current_percent": 53}, "structure": {"cell": {"a": 4.748, "c": 12.18}, "sites": [["Mg", "6c", 0, 0, 0.3741], ["Co", "9d", 0.5, 0, 0.5], ["Ni", "3a", 0, 0, 0]], "relaxed_in": "r²SCAN", "starting_structure": "a calculated one from the Alexandria database"}, "ground_state": {"method": "r²SCAN", "program": "dft", "energy_above_hull_meV_per_atom": 50, "magnetic_order": "ferromagnetic"}, "notes_on_the_results": {"notes": ["The plasma frequency is 6.15 eV in the ab plane and 5.52 along c, with a root mean square of 5.95.", "The resistivity times λ is 8.17 × 10⁻¹⁶ Ω m² in the ab plane and 10.2 along c, with a harmonic mean of 8.76.", "The mean plasma frequency is 5.20 eV for the majority spin and 2.89 eV for the minority spin, which add in squares. In these sums the two spins have 0.16 and 0.56 states per eV and atom, with root-mean-square velocities of 9.33 and 2.75 × 10⁵ m/s. With one relaxation time, the current's spin polarisation is 53%, in favour of the majority spin."]}, "run_times": {"this_property": ["r²SCAN single point with band energies, 5 runs (6 atoms, 1,296 k-points, spin-polarised): from 10 s (bands at 111 k-points) to 25 s (bands at 670 k-points) on 16 vCPUs (AMD EPYC), summing to 84 s.", "BoltzTraP2, band interpolation and Boltzmann transport, 3 runs (6 atoms, 14 bands): from 23 s (111 irreducible k-points) to 29 s (670 irreducible k-points) on 4 vCPUs (AMD EPYC), summing to 79 s.", "Together these used 28 vCPU-minutes."]}}